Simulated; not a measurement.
{"formula": "HoAu2", "space_group": "I4/mmm", "property": "relaxed structure and ground state", "method": {"name": "MS2", "program": "VASP 6.6.1", "in_general": "The crystal is relaxed with density functional theory in VASP, a plane-wave PAW code, using MS2, a meta-GGA functional, with spin. DFT starts from a learned potential's guess (PET-MAD or PET-OMat) where that lies near the starting structure, and from the starting structure too where the guess goes far. A few collinear magnetic orders are tried wherever a moment survives, and the relaxation keeps the starting symmetry unless such an order lowers it. All this is at 0 K, for perfectly ordered crystals, without zero-point energy, spin–orbit coupling, a Hubbard U or long-range dispersion forces. VASP gives the energies, forces and stresses, and our own optimiser moves the atoms and the cell, with the stress corrected for the finite cutoff. In our tests, runs on one structure settled in states up to 0.17 eV per atom apart, and volumes were up to 8% too small.", "caveats": ["Holding 4f in the core can leave false steps in formation energy against La and Lu, which keep it in the valence. We haven't measured them in MS2. A frozen 4f shell overstates the lanthanides' contraction. In our r²SCAN tests against measured cells, insulators' volumes were typically 2% too large with Pr or Nd and 1 to 2% too small with Dy to Tm, against 0.5% too large with Y, La or Lu.", "Our PAW files hold the 4f electrons of Ho in the core, as those of a trivalent ion, so its 4f moments and levels are left out unless a method treats that shell by name."]}, "notes": ["Ho is calculated as trivalent, with its 4f electrons held in the core, so their moment and levels are left out.", "Holding 4f in the core can leave false steps in formation energy against La and Lu, which keep it in the valence. We haven't measured them in MS2. A frozen 4f shell overstates the lanthanides' contraction. In our r²SCAN tests against measured cells, insulators' volumes were typically 2% too large with Pr or Nd and 1 to 2% too small with Dy to Tm, against 0.5% too large with Y, La or Lu."], "values": {"volume_Å3_per_atom": 19.85, "density_g_per_cm3": 15.59, "formation_energy_eV_per_atom": -0.857, "band_gap_eV": 0.0, "magnetic_order_without_4f_moments": "none"}, "structure": {"cell": {"a": 3.66, "c": 8.892}, "sites": [["Ho", "2a", 0, 0, 0], ["Au", "4e", 0, 0, 0.3337]], "relaxed_in": "MS2", "starting_structure": "a measured one from the Crystallography Open Database", "before_relaxation": {"space_group": "I4/mmm", "cell": {"a": 3.677, "c": 8.94}, "sites": [["Ho", "2a", 0, 0, 0], ["Au", "4e", 0, 0, 0.333]]}}, "measured": ["Measured at an unlisted temperature: a = 3.677 Å and c = 8.940 Å (Atoji, The Journal of Chemical Physics, 1972; COD 1510419). The relaxed volume is 1.4% smaller. In the measured cell, the relaxed fractional coordinates put every atom within 0.01 Å of its measured place."], "notes_on_the_results": {"notes": ["Relaxed HoAu₂: space group I4/mmm, 3 atoms in the primitive cell, 19.85 Å³ per atom, 15.59 g/cm³", "Neighbours: Ho has 10 Au (2 at 2.97 and 8 at 2.98 Å) and 4 Ho at 3.66 Å. Au has 5 Au (1 at 2.96 and 4 at 2.99 Å) and 5 Ho (1 at 2.97 and 4 at 2.98 Å).", "Formation energy: −0.857 eV per atom, from hcp Ho (space group P6_3/mmc) and fcc Au (space group Fm-3m).", "Magnetism: no moments. No lower state came from starting with parallel spins. Ho's 4f moment is left out, since its 4f electrons are held in the core.", "Band gap (MS2): none, so it is a metal. The density of states at the Fermi level, averaged over about 0.1 eV, is 0.33 per eV per atom."]}, "run_times": {"this_calculation": ["VASP, MS2 single point, 3 runs (3 atoms, light settings): from 31 s (400 k-points) to 53 s (400 k-points, spin-polarised) on 4 vCPUs (AMD EPYC), summing to 1.9 min.", "The learned potential PET-OMat, finite-difference Hessian to precondition DFT's relaxation, 2 runs (3 atoms): 7 to 10 s each on 4 vCPUs (AMD EPYC).", "VASP, MS2 relaxation (3 atoms, 400 k-points, 4 steps): 2.2 min on 4 vCPUs (AMD EPYC).", "VASP, MS2 relaxation (3 atoms, 1,944 k-points, 3 steps): 2.4 min on 16 vCPUs (AMD EPYC).", "VASP, MS2 single point with band energies (3 atoms, 864 k-points, bands at 172 k-points): 2.0 min on 4 vCPUs (AMD EPYC).", "Together these used 64 vCPU-minutes."]}}